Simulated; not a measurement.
{"formula": "Rb3Ba2RhO6", "space_group": "C2/m", "property": "refractive index and optical absorption", "method": {"name": "r²SCAN by independent particles, moved to HSE06's gap, without excitons, local fields, phonons or spin–orbit coupling", "program": "dft", "known_error": "We have no test on magnets, and in our tests on 54 other crystals with direct gaps over 1.2 eV, it missed the refractive index measured below the gap by 3% on average."}, "notes": ["The onsets share the error of HSE06's gap. In our one test on a magnet of a 4d or 5d metal HSE06's gap was about 2 eV wider than the measured one, and in 44 magnetic insulators of 3d metals it missed by 0.7 eV on average.", "Coordinates of k are in the reciprocal axes of the conventional cell.", "The remaining notes are on the crystal's structure and ground state.", "r²SCAN can choose the wrong magnetic order, or give one to a crystal that really has none."], "caution": "Some of these results are doubtful; see the notes after them.", "values": {"refractive_index_at_long_wavelengths": 2.28, "electronic_permittivity": 5.19, "refractive_index_at_589_nm": 1.86, "refractive_index_at_589_nm_by_polarisation": {"at 35° from a": 1.5, "at 44° from c": 1.87, "at 38° from b": 2.14}, "birefringence_at_long_wavelengths": 0.196, "birefringence_at_589_nm": 0.64, "abbe_number": null, "onset_of_direct_absorption_at_1_per_μm_eV": 1.62, "onset_above_band_gap_eV": 0.12, "onset_of_direct_absorption_at_10_per_μm_eV": 1.66, "direct_absorption_at_589_nm_per_μm": 0, "efficiency_of_an_ideal_solar_cell_0.5_μm_thick_by_direct_absorption_percent": 18.3}, "structure": {"cell": {"a": 6.362, "b": 11.062, "c": 6.706, "beta": 108.56}, "sites": [["Rb", "2a", 0, 0, 0], ["Rb", "4g", 0, 0.3402, 0], ["Ba", "4h", 0, 0.1667, 0.5], ["Rh", "2d", 0, 0.5, 0.5], ["O", "4i", 0.2926, 0, 0.6841], ["O", "8j", 0.1898, 0.3707, 0.6816]], "relaxed_in": "r²SCAN", "starting_structure": "a calculated one from the Alexandria database"}, "ground_state": {"method": "r²SCAN", "program": "dft", "energy_above_hull_meV_per_atom": 50, "magnetic_order": "ferromagnetic", "kind_of_order_is_decided_in_this_method": false}, "notes_on_the_results": {"notes": ["Every transition is moved up by 1.30 eV, which makes the least direct gap 1.62 eV, as in HSE06. The band gap in HSE06 is 1.50 eV, and without phonons nothing is absorbed between the two.", "The transition across r²SCAN's least direct gap, at a point near k = (0.22, 0.74, −0.22), is weak: its Kane energy 2|p|²/m is 0.05 eV, as a mean over polarisations. No transition at that point up to 3.0 eV higher has a mean Kane energy of 1 eV. But absorption is strong just above that gap, so the transition across the least direct gap doesn't describe the edge.", "The polarisations' onsets lie close together: their spread, from where one reaches 1 per μm to where all do, is 0.02 eV.", "Up to 9 eV, the mean ε₂, smoothed by 0.1 eV, has peaks of 7.0 at 1.8 eV, 3.7 at 2.8 eV, 4.6 at 5.5 eV and 5.1 at 7.0 eV.", "The mean index rises by 1.7218 from 656 to 486 nm, for an Abbe number of 0.5, which doesn't count, since the crystal absorbs at or near those wavelengths.", "Sunlight (AM1.5G) offers 29.0 mA/cm² above the band gap of 1.50 eV, of which a film 500 nm thick on a mirror, with no reflection at its front, absorbs 16.7 by direct transitions. With only the radiative loss of a perfect absorber with that gap, a film's efficiency would be 18.3%. That is as uncertain as the absorption near the edge.", "The shift exceeds the gap that it corrects, so the strength of the absorption near the edge is uncertain. Where that absorption is strong, the index is uncertain too, even at long wavelengths. In a magnet one shift for all transitions is crude, and those within an ion's own shell, which colour many such crystals, are missing. Its magnetic order, with its orbitals, has less symmetry than the given structure, and so adds to any difference between polarisations. Domains, or warmth, would average that part out.", "HSE06 can hold up moments and open a false gap in a compound of a 4d or 5d metal that is really a metal, as many ruthenates and molybdates are.", "The remaining notes are on the crystal's structure and ground state.", "The magnetic order is undecided, since the lowest states are too close to rank with confidence.", "The gap depends on the order: in r²SCAN and on the same k-points, another state, with opposed spins and no net moment, has a gap that is 0.16 eV wider.", "A distortion to a lower symmetry shifts atoms by up to 0.06 Å, which is averaged out in the structure that is given.", "Without a U, the gap in r²SCAN of a compound with moments on an open d shell can be several times too narrow.", "The ground state leaves out spin–orbit coupling, which is strong on Rh, and can change or remove the moments, and with them the order and any gap."]}, "run_times": {"this_property": ["HSE06 single point with band energies (12 atoms, 48 k-points, bands at 7 k-points, spin-polarised): 96 s on 16 vCPUs (Intel Xeon).", "r²SCAN single point with independent-particle optics (12 atoms, 180 k-points, 111 bands, k·p interpolation between the k-points, spin-polarised): 81 s on 16 vCPUs (Intel Xeon).", "r²SCAN single point with independent-particle optics (12 atoms, 180 k-points, 1 k-point for the optics, 30 empty bands, spin-polarised): 63 s on 16 vCPUs (Intel Xeon).", "Together these used 64 vCPU-minutes."]}}